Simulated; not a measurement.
{"formula": "Li2MnSiSe4", "space_group": "Pmn2_1", "property": "relaxed structure and formation energy", "method": {"name": "r²SCAN", "program": "dft", "known_error": "On compounds other than oxides and halides in our tests, it missed measured formation enthalpies by 0.06 eV per atom and volumes by 1.6% on average. Its competing phases and elements may have used any of our builds. Put on one zero, their energies agreed within 0.13 meV per atom in nine of ten, but about one magnetic run in fifty ended in another state."}, "notes": ["A learned potential took the relaxation's first steps, and DFT finished it. No distortion of lower symmetry was looked for, except any that an order of spins or orbitals brings, so the crystal may be unstable against one.", "The hull is built from a list of measured and predicted phases of these elements, in the same method. Most of those were relaxed by a learned potential and then loosely by DFT, which in a few left the potential's cell as it was.", "In our tests the cohesive energies of 22 transition metals missed by 0.4 eV per atom on average, and a compound carries its elements' errors in proportion.", "A label such as Se1 counts that element's sites, in the structure's order.", "Our list of phases has no other structure of this formula, so none was compared.", "Its gap is called direct or indirect in the zone of the magnetic cell, which is twice as large as the crystal's primitive cell and folds its bands.", "r²SCAN can choose the wrong magnetic order, or give one to a crystal that really has none."], "caution": "Some of these results are doubtful; see the notes after them.", "values": {"formation_energy_eV_per_atom": -1.004, "energy_above_hull_meV_per_atom": 0, "cohesive_energy_eV_per_atom": 3.65, "band_gap_eV": 2.45, "gap_is_direct": false, "least_direct_gap_eV": 2.52, "density_g_per_cm3": 3.67, "volume_Å3_per_atom": 23.37, "magnetic_order": "antiferromagnetic", "kind_of_order_is_decided_in_this_method": true, "net_moment_μB_per_formula_unit": 0.0, "dimensions_of_bonding": 3, "is_polar": true, "nearest_neighbours_Å": {"Si–Se": 2.27, "Li–Se": 2.51, "Mn–Se": 2.52}, "neighbours": {"Li": "4 Se at 2.51 to 2.58 Å [LiSe₄ tetrahedron, angles 105 to 114°]", "Mn": "4 Se (1 at 2.52, 1 at 2.56 and 2 at 2.58 Å) [MnSe₄ tetrahedron]", "Si": "4 Se (1 at 2.27, 1 at 2.28 and 2 at 2.29 Å) [SiSe₄ tetrahedron]", "Se1": "1 Si at 2.27 Å, 2 Li at 2.53 Å and 1 Mn at 2.56 Å", "Se2": "1 Si at 2.28 Å, 2 Li at 2.51 Å and 1 Mn at 2.52 Å", "Se3": "1 Si at 2.29 Å, 2 Li at 2.55 and 2.58 Å and 1 Mn at 2.58 Å"}, "shortest_distances_of_other_pairs_Å": {"Li–Li": 3.89, "Li–Mn": 3.95, "Mn–Si": 3.97}, "lowest_mixture_of_other_formulas": [{"formula": "Li4SiSe4", "space_group": "P4_2/nmc", "share_of_atoms": 0.562, "formation_energy_eV_per_atom": -1.18, "structure_is_from": "our own calculations"}, {"formula": "MnSe", "space_group": "F-43m", "share_of_atoms": 0.25, "formation_energy_eV_per_atom": -0.94, "structure_is_from": "the Materials Project"}, {"formula": "SiSe2", "space_group": "P2_1/c", "share_of_atoms": 0.188, "formation_energy_eV_per_atom": -0.526, "structure_is_by_analogy": true}], "energy_above_that_mixture_meV_per_atom": -6}, "structure": {"cell": {"a": 7.932, "b": 7.139, "c": 6.604}, "sites": [["Li", "4b", 0.2453, 0.1723, 0], ["Mn", "2a", 0, 0.3529, 0.4951], ["Si", "2a", 0, 0.6697, 0.9988], ["Se", "2a", 0, 0.3705, 0.8817], ["Se", "2a", 0, 0.6774, 0.3439], ["Se", "4b", 0.2329, 0.8274, 0.886]], "relaxed_in": "r²SCAN", "before_relaxation": {"source": "a guess, made by putting other elements into another crystal's structure, and relaxing or resizing it with learned potentials", "space_group": "Pmn2_1", "cell": {"a": 7.965, "b": 7.165, "c": 6.629}, "sites": [["Li", "4b", 0.2458, 0.1724, 0], ["Mn", "2a", 0, 0.3531, 0.4967], ["Si", "2a", 0, 0.6697, 0.9992], ["Se", "2a", 0, 0.3707, 0.8834], ["Se", "2a", 0, 0.677, 0.3436], ["Se", "4b", 0.2327, 0.826, 0.8861]]}}, "notes_on_the_results": {"notes": ["Through its 4 Se, Li shares corners with 4 Li (Li–Se–Li 101 to 107°), 4 Mn and 4 Si. Through its 4 Se, Mn shares corners with 8 Li and 4 Si. Through its 4 Se, Si shares corners with 8 Li and 4 Mn.", "The formation energy is relative to bcc Li, antiferromagnetic δ-Mn (lower in r²SCAN than its usual form), diamond Si and trigonal Se.", "The MnSe in the mixture lies 40 meV per atom below its usual form, which is in space group Fm-3m (COD 1541251).", "The SiSe₂ in the mixture lies 9 meV per atom below a measured form, which is in space group Ibam (COD 2107125).", "The relaxed crystal is itself among the listed phases, one built by analogy with a form of Li₂MnGeSe₄.", "Without a U, the gap in r²SCAN of a compound with moments on an open d shell can be several times too narrow."]}, "run_times": {"relaxation_and_ground_state": ["The learned potential PET-OMat, first guess at the structure, which DFT may not use (16 atoms): 7 s on 4 vCPUs (Intel Xeon).", "r²SCAN single point, 10 runs (spin-polarised): from 8 s (16 atoms, 16 k-points, light settings) to 23 s (16 atoms, 3×3×3 k-mesh, light settings) on 4 vCPUs, summing to 2.5 min.", "r²SCAN single point, 3 runs (spin-polarised): from 25 s (16 atoms, 120 k-points) to 46 s (16 atoms, 108 k-points) on 16 vCPUs, summing to 98 s.", "r²SCAN relaxation (16 atoms, 36 k-points, spin-polarised, 5 steps): 41 s on 16 vCPUs (Intel Xeon).", "r²SCAN single point with band energies, 3 runs (32 atoms, 54 k-points, spin-polarised): from 36 s (bands at 9 k-points) to 2.2 min (bands at 45 k-points) on 16 vCPUs, summing to 4.0 min.", "Together these used 1.9 vCPU-hours."]}}